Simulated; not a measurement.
{"formula": "BaSrAg3", "space_group": "Cmcm", "property": "surface energy and work function", "of": {"face": "(0 0 1)", "termination": "BaSrAg3, with BaSrAg3 at 2.39 Å beneath it as cut"}, "method": {"name": "r²SCAN on a slab", "program": "dft", "known_error": "In our r²SCAN tests, work functions were 0.2 eV too low on average and up to 0.7 (37 faces of 16 crystals), and five elements' mean surface energies within 21% of measurement; compounds' are untested."}, "notes": ["The surface stress is rough: in our test on one face of a metal, it went from 0.8 to 1.9 N/m with the mesh and the thickness.", "The cut breaks 12.5 Ba–Ag (3.54 Å), 6.3 Sr–Ag (3.36 Å), 4.7 Ag–Ag (2.79 to 2.85 Å) and 3.1 Sr–Sr (4.20 Å) bonds per nm², for the two new faces together.", "The slab is bare and stoichiometric. A learned potential (PET-OMat) chose its cut and starting positions, from which r²SCAN relaxed it. A reconstruction may have been missed, and no other thickness was tried."], "values": {"surface_energy_J_per_m2": 0.63, "work_function_eV": 2.83, "tensile_surface_stress_averaged_over_directions_N_per_m": 0.4, "outer_atoms_move_out_from_slab_middle_A": {"Ba": -0.15, "Sr": -0.1, "Ag": {"least": -0.2, "greatest": 0.03}}}, "structure": {"cell": {"a": 4.395, "b": 29.095, "c": 4.79}, "sites": [["Ba", "4c", 0, 0.0726, 0.25], ["Sr", "4c", 0, 0.7958, 0.25], ["Ag", "4c", 0, 0.379, 0.25], ["Ag", "4c", 0, 0.4754, 0.25], ["Ag", "4c", 0, 0.6743, 0.25]], "relaxed_in": "r²SCAN", "starting_structure": "a calculated one from the Alexandria database", "slab": {"atoms": 30, "thickness_A": 14.4, "surface_cell": {"a": 4.39, "b": 14.71, "gamma": 98.6}}}, "ground_state": {"method": "r²SCAN", "program": "dft", "energy_above_hull_meV_per_atom": 7, "magnetic_order": "none"}, "run_times": {"this_property": ["The learned potential PET-OMat, first guess at the structure, which DFT may not use (10 atoms): 11 s on 4 vCPUs (Intel Xeon).", "The learned potential PET-OMat, screening and relaxations of candidate slabs, 3 runs (at most 112 atoms): from 25 s (1 face) to 2.9 min (14 faces) on 16 vCPUs (Intel Xeon), summing to 4.3 min.", "r²SCAN relaxation in a fixed cell, 4 runs (cell with vacuum): from 10 s (10 atoms, 72 k-points, 3 steps) to 55 s (30 atoms, 27 k-points, 4 steps) on 16 vCPUs (AMD EPYC), summing to 2.7 min.", "r²SCAN single point (10 atoms, 156 k-points, cell with vacuum): 47 s on 4 vCPUs (AMD EPYC).", "r²SCAN single point, 6 runs: from 14 s (10 atoms, 728 k-points) to 79 s (30 atoms, 52 k-points, cell with vacuum) on 16 vCPUs (AMD EPYC), summing to 4.9 min.", "Together these used 3.2 vCPU-hours.", "These runs were for 4 cuts of its faces together."]}}